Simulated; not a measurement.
{"formula": "Ni2TiIn", "space_group": "Fm-3m", "property": "relaxed structure and ground state", "method": {"name": "LDA", "program": "dft", "in_general": "The crystal is relaxed with density functional theory in a plane-wave PAW code, using LDA, the local density approximation, with spin. DFT starts from a learned potential's guess (PET-MAD or PET-OMat) where that lies near the starting structure, and from the starting structure too where the guess goes far. A few collinear magnetic orders are tried wherever a moment survives, and the relaxation keeps the starting symmetry unless such an order lowers it. All this is at 0 K, for perfectly ordered crystals, without zero-point energy, spin–orbit coupling, a Hubbard U or long-range dispersion forces.", "caveats": ["Its PAW files were made for PBE, and in tests two programs' LDA formation energies typically differed by 0.01 eV per atom, and by 0.02 in oxides."]}, "structure": {"cell": {"a": 5.97}, "sites": [["Ni", "8c", 0.25, 0.25, 0.25], ["Ti", "4a", 0, 0, 0], ["In", "4b", 0.5, 0.5, 0.5]], "relaxed_in": "LDA", "starting_structure": "a calculated one from the Materials Project", "before_relaxation": {"space_group": "Fm-3m", "cell": {"a": 6.126}, "sites": [["Ni", "8c", 0.25, 0.25, 0.25], ["Ti", "4a", 0, 0, 0], ["In", "4b", 0.5, 0.5, 0.5]]}}, "values": {"volume_Å3_per_atom": 13.3, "density_g_per_cm3": 8.74, "formation_energy_eV_per_atom": -0.405, "band_gap_eV": 0.0, "magnetic_order": "none"}, "notes_on_the_results": {"notes": ["Relaxed Ni₂TiIn: space group Fm-3m, 4 atoms in the primitive cell, 13.30 Å³ per atom, 8.74 g/cm³", "Neighbours: Ni has 4 Ti at 2.59 Å, 4 In at 2.59 Å and 6 Ni at 2.99 Å. Ti has 8 Ni at 2.59 Å and 6 In at 2.99 Å. In has 8 Ni at 2.59 Å and 6 Ti at 2.99 Å.", "Formation energy: −0.405 eV per atom, from ferromagnetic fcc Ni (space group Fm-3m), ω-Ti (space group P6/mmm; LDA puts this form 24 meV per atom lower than hcp Ti) and tetragonal In (space group I4/mmm).", "Magnetism: no moments. No lower state came from starting with parallel or opposed spins.", "Band gap (LDA): none, so it is a metal. The density of states at the Fermi level, averaged over about 0.1 eV, is 0.89 per eV per atom."]}, "run_times": {"this_calculation": ["LDA single point, 16 runs: from 3 s (4 atoms, 9×9×9 k-mesh, spin-polarised, light settings) to 12 s (8 atoms, 432 k-points, spin-polarised, light settings) on 4 vCPUs (AMD EPYC), summing to 1.7 min.", "LDA relaxation, 2 runs (4 atoms): 4 s (9×9×9 k-mesh, 5 steps) and 6 s (16×16×16 k-mesh, 2 steps) on 4 vCPUs (AMD EPYC).", "LDA single point with band energies (4 atoms, 1,024 k-points, bands at 145 k-points): 4 s on 4 vCPUs (AMD EPYC).", "Together these used 7.7 vCPU-minutes."]}}